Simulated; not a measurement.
{"formula": "Ni3Au2Sn2", "space_group": "R-3m", "property": "electric field gradients and quadrupole couplings", "method": {"name": "r²SCAN", "program": "our DFT code", "known_error": "These runs use's own PAW data, which differ from the ground state's."}, "notes": ["The gradients are for atoms at rest. Vzz is the tensor's principal value of largest size. A coupling is the size of eQVzz/h, for the isotope's tabulated quadrupole moment Q (Stone, IAEA, INDC(NDS)-0833, 2021). A site's number counts its element's sites in the structure's order.", "Spin–orbit coupling is left out, which can move the gradients at and beside Au and Sn. In our tests it moved some heavy elements' by next to nothing, and Bi's in Bi₂Se₃ by over half."], "caution": "Some of these results are doubtful; see the notes after them.", "values": {"sites": {"Ni1": {"Vzz_1e21_V_per_m2": -2.61, "asymmetry": 0.0, "isotope": "61Ni", "quadrupole_coupling_size_MHz": 10.2, "highest_NQR_line_MHz": 5.11}, "Ni2": {"Vzz_1e21_V_per_m2": -1.87, "asymmetry": 0.0, "isotope": "61Ni", "quadrupole_coupling_size_MHz": 7.33, "highest_NQR_line_MHz": 3.67}, "Au": {"Vzz_1e21_V_per_m2": -9.92, "asymmetry": 0.0, "Vzz_axis": "along c (towards a neighbouring Ni)", "isotope": "197Au", "quadrupole_coupling_size_MHz": 131, "highest_NQR_line_MHz": 65.6}, "Sn": {"Vzz_1e21_V_per_m2": 14.6, "asymmetry": 0.0}}}, "structure": {"cell": {"a": 4.318, "c": 20.423}, "sites": [["Ni", "3a", 0, 0, 0], ["Ni", "6c", 0, 0, 0.2643], ["Au", "6c", 0, 0, 0.1321], ["Sn", "6c", 0, 0, 0.3925]], "relaxed_in": "r²SCAN", "starting_structure": "a calculated one from the Alexandria database"}, "ground_state": {"method": "r²SCAN", "program": "our DFT code", "energy_above_hull_meV_per_atom": 103, "magnetic_order": "none"}, "notes_on_the_results": {"notes": ["By Löwdin's projections in our DFT code, Au's d orbitals hold 9.68 electrons, and dxy + dx²−y² − (dxz + dyz)/2 − dz² is 0.00, with z along the axis of Vzz. These counts move charge from anions to cations, so they compare only between sites with like neighbours, and to about 0.03 electron. A positive imbalance makes Vzz more positive, but uneven p orbitals, which aren't counted, often outweigh it.", "The gradient at Au is less sure than the known error says. Those of linear gold(I) were 11 to 38% too small, and those of square-planar gold(III) up to 1.9 mm/s off, most of all where the measured one is near zero.", "The gradient at Ni1 and Ni2 is less sure than the known error says. In our repeats of gradients over 0.3 × 10²¹ V/m² that passed our other checks, our DFT code's and VASP's sizes differed by over a quarter at 17 of 48 sites of Ni, against 4% of the sites of most other elements.", "At Ni1, Ni2 and Sn, a coarser mesh of k-points may change the gradient by up to a quarter, or by 0.04 × 10²¹ V/m² where it is small."]}, "run_times": {"this_property": ["Our DFT code, r²SCAN single point with electric field gradients (7 atoms, 4,000 k-points): 1.8 min on 4 vCPUs (Intel Xeon).", "Our DFT code, r²SCAN single point with electric field gradients on a coarser k-mesh as a check (7 atoms, 2,048 k-points): 76 s on 4 vCPUs (Intel Xeon).", "Our DFT code, r²SCAN single point (7 atoms, 864 k-points): 19 s on 4 vCPUs (AMD EPYC).", "Together these used 13 vCPU-minutes."]}}